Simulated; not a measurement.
{"formula": "Mn2O3", "space_group": "R-3", "property": "relaxed structure and formation energy", "method": {"name": "r²SCAN+U (U = 1.7 eV on Mn)", "program": "dft", "known_error": "On oxides and halides with a U in our tests, it missed measured formation enthalpies by 0.03 eV per atom and volumes by 1% on average. Its competing phases and elements may have used any of our builds. Put on one zero, their energies agreed within 0.13 meV per atom in nine of ten, but about one magnetic run in fifty ended in another state."}, "notes": ["The hull is built from a list of measured and predicted phases of these elements, in the same method. Most of those were relaxed by a learned potential and then loosely by DFT, which in a few left the potential's cell as it was.", "The energies of the metals with a U, and of O₂, F₂ and Cl₂, each have a shift that is fitted to measured formation enthalpies.", "A label such as Mn1 counts that element's sites, in the structure's order.", "The formation energy is relative to Mn's fitted energy and O₂'s fitted energy.", "A real form can lie above another if it is made at high pressure or temperature. DFT can also misrank two forms, as r²SCAN puts rutile above anatase, and hcp Co above bcc.", "In our tests on oxides of divalent Mn or Ni, the gap in r²SCAN with a U was mostly too narrow, by up to 1.8 eV.", "r²SCAN+U can choose the wrong magnetic order, or give one to a crystal that really has none."], "caution": "Some of these results are doubtful; see the notes after them.", "structure": {"cell": {"a": 10.358, "c": 25.872}, "sites": [["Mn", "3a", 0, 0, 0], ["Mn", "3b", 0, 0, 0.5], ["Mn", "6c", 0, 0, 0.1125], ["Mn", "6c", 0, 0, 0.2659], ["Mn", "6c", 0, 0, 0.3847], ["Mn", "9d", 0.5, 0, 0.5], ["Mn", "9e", 0.5, 0, 0], ["Mn", "18f", 0.0013, 0.4986, 0.7516], ["Mn", "18f", 0.0108, 0.5044, 0.3735], ["Mn", "18f", 0.0186, 0.5063, 0.8727], ["O", "18f", 0.0087, 0.1512, 0.4302], ["O", "18f", 0.0124, 0.1546, 0.6601], ["O", "18f", 0.0125, 0.1648, 0.1487], ["O", "18f", 0.0084, 0.1519, 0.9336], ["O", "18f", 0.0372, 0.4054, 0.6938], ["O", "18f", 0.0369, 0.2942, 0.5241], ["O", "18f", 0.0413, 0.228, 0.7746], ["O", "18f", 0.044, 0.252, 0.2734]], "relaxed_in": "r²SCAN+U (U = 1.7 eV on Mn)", "before_relaxation": {"source": "a measured one from the Crystallography Open Database", "space_group": "R-3", "cell": {"a": 10.304, "c": 25.769}, "sites": [["Mn", "3a", 0, 0, 0], ["Mn", "3b", 0, 0, 0.5], ["Mn", "6c", 0, 0, 0.1131], ["Mn", "6c", 0, 0, 0.2623], ["Mn", "6c", 0, 0, 0.3855], ["Mn", "9d", 0.5, 0, 0.5], ["Mn", "9e", 0.5, 0, 0], ["Mn", "18f", 0.002, 0.4976, 0.7505], ["Mn", "18f", 0.014, 0.5039, 0.3732], ["Mn", "18f", 0.0185, 0.5042, 0.8736], ["O", "18f", 0.0073, 0.1547, 0.4289], ["O", "18f", 0.0087, 0.1563, 0.661], ["O", "18f", 0.0103, 0.1727, 0.1477], ["O", "18f", 0.0133, 0.1607, 0.9326], ["O", "18f", 0.0267, 0.3993, 0.6953], ["O", "18f", 0.03, 0.295, 0.5223], ["O", "18f", 0.039, 0.222, 0.7781], ["O", "18f", 0.041, 0.26, 0.2699]]}}, "values": {"formation_energy_eV_per_atom": -1.954, "energy_above_hull_meV_per_atom": 64, "band_gap_eV": 0.18, "gap_is_direct": true, "least_direct_gap_eV": 0.18, "density_g_per_cm3": 5.23, "volume_Å3_per_atom": 10.02, "magnetic_order": "ferrimagnetic", "kind_of_order_is_decided_in_this_method": true, "net_moment_μB_per_formula_unit": 7.37, "dimensions_of_bonding": 3, "is_polar": false, "nearest_neighbours_Å": {"Mn–O": 1.89}, "neighbours": {"Mn1": "6 O at 2.30 Å", "Mn2": "12 O (6 at 2.36 and 6 at 2.94 Å) [distorted MnO₁₂ icosahedron]", "Mn3 and Mn5": "6 O at 1.89 to 1.94 Å [MnO₆ octahedron, angles 86 to 98°]", "Mn4": "9 O (6 at 2.42 and 3 at 2.46 Å)", "Mn6 and Mn7": "6 O (4 at 1.91 to 1.94 and 2 at 2.42 to 2.43 Å)", "Mn8": "6 O (4 at 1.91 to 1.95, 1 at 2.34 and 1 at 2.68 Å) [1 more O at 2.92 Å]", "Mn9 and Mn10": "6 O at 1.89 to 2.15 Å [MnO₆ octahedron, uneven bonds, angles 78 to 107°]", "O1, O7 and O8": "4 Mn (3 at 1.90 to 2.10 and 1 at 2.36 to 2.42 Å)", "O2": "5 Mn (3 at 1.93 to 2.04 and 2 at 2.46 to 2.68 Å)", "O3": "4 Mn at 1.89 to 2.34 Å", "O4": "4 Mn (3 at 1.94 to 1.98 and 1 at 2.30 Å)", "O5": "4 Mn (2 at 1.89 to 1.91, 1 at 2.15 and 1 at 2.42 Å, the nearest two 116° apart)", "O6": "5 Mn (3 at 1.93 to 2.08, 1 at 2.43 and 1 at 2.94 Å)"}, "shortest_distances_of_other_pairs_Å": {"Mn–Mn": 2.91}, "lowest_mixture_of_other_formulas": [{"formula": "Mn5O8", "space_group": "C2/m", "share_of_atoms": 0.65, "formation_energy_eV_per_atom": -1.976, "structure_is_from": "the Materials Project"}, {"formula": "Mn3O4", "space_group": "I4_1/amd", "share_of_atoms": 0.35, "formation_energy_eV_per_atom": -2.061}], "energy_above_that_mixture_meV_per_atom": 52}, "measured": ["Measured at an unlisted temperature: a = 10.304 Å and c = 25.769 Å (Ovsyannikov et al., Angewandte Chemie International Edition, 2012; COD 1514235). The relaxed volume is 1.4% larger. In the measured cell, the relaxed fractional coordinates put every atom within 0.14 Å of its measured place.", "Measured on Mn2O3 (ζ, perovskite, P-1): band gap 0.45 eV (direct).", "Measured on Mn2O3 (Ia-3): density 4.82 g/cm³ (specific gravity).", "Measured on Mn2O3 (bixbyite, Tl2O3 type, Ia-3): density 5.032 g/cm³ (298 K, X-ray density).", "Measured on Mn2O3 (phase not stated): formation enthalpy -959 kJ/mol, or -1.988 eV/atom (298 K).", "Measured on Mn2O3 (phase not stated): formation enthalpy -971.1 kJ/mol (298 K).", "Measured on Mn2O3 (Mn2O3 type, Ia-3): formation enthalpy -232.1 kcal/mol, or -2.013 eV/atom (298 K).", "Measured: volume 9.87 Å³/atom (diffraction)."], "notes_on_the_results": {"notes": ["DFT reaches this structure both by itself and after a learned potential has taken the relaxation's first steps. No distortion of lower symmetry was looked for, except any that an order of spins or orbitals brings, so the crystal may be unstable against one.", "Through its 6 to 12 O, each Mn shares faces with 0 to 8 Mn, edges with 0 to 6 Mn, and corners with 6 to 12 Mn.", "The crystal lies 64 meV per atom above another structure of this formula, a measured one (COD 9007520) in space group Pbca. That structure has a formation energy of −2.018 eV per atom and 10.6 Å³ per atom, and is listed with 80 atoms in its primitive cell. On its own mesh of k-points, that structure's gap is 0.1 eV in r²SCAN+U (a full calculation may find another magnetic order, and a gap that differs by about 1 eV).", "Occupations of the d shells' natural orbitals, out of 1 for each spin, with U = 1.7 eV on Mn: Mn1, majority 1.00 × 2, 0.99 × 3 and minority 0.08 × 2, 0.03, 0.02 × 2; Mn2, majority 1.00 × 2, 0.99 × 3 and minority 0.07 × 2, 0.03, 0.02 × 2; Mn3, majority 0.99 × 3, 0.56 × 2 and minority 0.28 × 2, 0.11, 0.10 × 2; Mn4, majority 1.00 × 3, 0.99 × 2 and minority 0.05 × 2, 0.04 × 2, 0.03. Other sites are left out.", "The electrons with a U may settle in several states, and this is the lowest that a search found in this cell.", "The band gap is direct, at Γ. Both edges of the gap belong to the majority spin."]}, "run_times": {"relaxation_and_ground_state": ["The learned potential PET-OMat, first guess at the structure, which DFT may not use (80 atoms): 17 s on 4 vCPUs (AMD EPYC).", "r²SCAN+U single point, 118 runs (spin-polarised): from 18 s (80 atoms, 3×3×3 k-mesh, light settings) to 5.0 min (160 atoms, 16 k-points, light settings) on 16 vCPUs (AMD EPYC), summing to 2.3 h.", "r²SCAN+U search for the lowest filling of the orbitals, 3 runs (80 atoms, 4 k-points, spin-polarised, light settings): 33 s to 2.0 min each on 16 vCPUs (AMD EPYC), summing to 4.5 min.", "r²SCAN+U relaxation, 8 runs (80 atoms, spin-polarised): from 55 s (16 k-points, 7 steps) to 10 min (3×3×3 k-mesh, 14 steps) on 16 vCPUs (AMD EPYC), summing to 28 min.", "r²SCAN+U single point with band energies, 2 runs (80 atoms, 4×4×4 k-mesh, spin-polarised): 65 s (bands at 3 k-points) and 2.6 min (bands at 46 k-points) on 16 vCPUs (AMD EPYC).", "Together these used 47 vCPU-hours."]}}